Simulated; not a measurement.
{"formula": "Ca3(BO3)2", "space_group": "R-3c", "property": "surface energy and band edges", "of": {"face": "(0 1 -1 2)", "termination": "O, with Ca at 0.36 Å beneath it as cut"}, "method": {"name": "r²SCAN on a slab, with HSE06 for the band edges that are marked so", "program": "dft", "known_error": "In our tests on ten faces, ionisation energies were on average 0.4 eV off in HSE06 and 0.8 in r²SCAN, and up to 1.1 and 1.7 too low (MgO), and seven faces' affinities 0.3 and 0.4 eV off on average, and up to 0.9 and 1.2; the surface energy is untested."}, "notes": ["The band edges are the crystal's own, and leave out the face's states in the gap.", "The cut breaks 29.3 Ca–O (2.43 to 2.72 Å) bonds per nm², for the two new faces together.", "The slab is bare and stoichiometric. A learned potential (PET-OMat) chose its cut and starting positions, from which r²SCAN relaxed it, with its middle held. A reconstruction may have been missed.", "The remaining notes are on the crystal's structure and ground state.", "The gap in r²SCAN is typically 20 to 30% too narrow, by our tests."], "caution": "Some of these results are doubtful; see the notes after them.", "structure": {"cell": {"a": 8.624, "c": 11.773}, "sites": [["Ca", "18e", 0.3586, 0, 0.25], ["B", "12c", 0, 0, 0.1174], ["O", "36f", 0.0129, 0.1663, 0.385]], "relaxed_in": "r²SCAN", "starting_structure": "a measured one from the Crystallography Open Database", "slab": {"atoms": 110, "thickness_A": 23.1, "surface_cell": {"a": 6.34, "b": 8.62, "gamma": 90.0}}}, "values": {"surface_energy_J_per_m2": 0.85, "ionisation_energy_eV": 5.89, "electron_affinity_eV": 0.22, "ionisation_energy_hse06_eV": 6.69, "electron_affinity_hse06_eV": -0.07, "gap_at_face_eV": 4.58, "filled_surface_states_above_valence_top_eV": 0.32, "empty_surface_states_below_conduction_bottom_eV": 0.77, "tensile_surface_stress_averaged_over_directions_N_per_m": 0.8, "outer_atoms_move_out_from_slab_middle_A": {"O": -0.06}}, "ground_state": {"method": "r²SCAN", "program": "dft", "energy_above_hull_meV_per_atom": 0, "magnetic_order": "none"}, "notes_on_the_results": {"notes": ["The lowest of the face's empty states lies only 0.98 eV under the vacuum level, and so may reach well outside the face.", "The remaining notes are on the crystal's structure and ground state.", "Learned potentials relaxed some other structures of this formula and put them higher, and DFT didn't calculate them, so one may still be lower."]}, "run_times": {"this_property": ["The learned potential PET-OMat, first guess at the structure, which DFT may not use (22 atoms): 10 s on 4 vCPUs (Intel Xeon).", "The learned potential PET-OMat, screening and relaxations of candidate slabs, 3 runs (at most 128 atoms): from 2.5 min (1 face) to 10 min (12 faces) on 16 vCPUs, summing to 15 min.", "r²SCAN relaxation in a fixed cell, 6 runs (cell with vacuum): from 17 s (66 atoms, 4 k-points, 5 steps) to 38 s (110 atoms, 6 k-points, 5 steps) on 16 vCPUs (AMD EPYC), summing to 2.8 min.", "r²SCAN single point, 7 runs (cell with vacuum): from 16 s (66 atoms, 4 k-points) to 62 s (110 atoms, 12 k-points) on 16 vCPUs (AMD EPYC), summing to 3.2 min.", "r²SCAN single point, 5 runs: from 9 s (22 atoms, 4×4×4 k-mesh) to 29 s (44 atoms, 4 k-points, cell with vacuum) on 4 vCPUs (AMD EPYC), summing to 94 s.", "r²SCAN single point with band energies, 3 runs (cell with vacuum): from 52 s (66 atoms, 16 k-points, bands at 20 k-points) to 1.7 min (110 atoms, 12 k-points, bands at 16 k-points) on 16 vCPUs (AMD EPYC), summing to 3.5 min.", "r²SCAN single point with band energies, 2 runs (22 atoms, bands at 1 k-point): 7 s (3×3×3 k-mesh) and 8 s (32 k-points) on 4 vCPUs (AMD EPYC).", "HSE06 single point with band energies (22 atoms, 3×3×3 k-mesh, bands at 1 k-point): 17 s on 16 vCPUs (AMD EPYC).", "HSE06 single point, 3 runs (4 k-points, cell with vacuum): from 5.2 min (44 atoms) to 21 min (66 atoms) on 16 vCPUs (AMD EPYC), summing to 38 min.", "Together these used 17 vCPU-hours.", "These runs were for 3 cuts of its faces together."]}}